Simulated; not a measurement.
{"formula": "CrRh4Ge2", "space_group": "R-3m", "property": "relaxed structure and formation energy", "method": {"name": "r²SCAN", "program": "dft", "known_error": "On magnetic metals in our tests, it missed measured formation enthalpies by 0.08 eV per atom and volumes by 2% on average. Its competing phases and elements may have used any of our builds. Put on one zero, their energies agreed within 0.13 meV per atom in nine of ten, but about one magnetic run in fifty ended in another state."}, "notes": ["A learned potential took the relaxation's first steps, and DFT finished it. No distortion of lower symmetry was looked for, except any that an order of spins or orbitals brings, so the crystal may be unstable against one.", "The hull is built from a list of measured and predicted phases of these elements, in the same method. Most of those were relaxed by a learned potential and then loosely by DFT, which in a few left the potential's cell as it was.", "In our tests the cohesive energies of 22 transition metals missed by 0.4 eV per atom on average, and a compound carries its elements' errors in proportion.", "A label such as Rh1 counts that element's sites, in the structure's order.", "The formation energy is relative to antiferromagnetic bcc Cr, fcc Rh and diamond Ge.", "Our list of phases has no other structure of this formula, so none was compared.", "r²SCAN puts the magnetic metals Cr, Fe and Co too low in energy beside many of their compounds, so one that has been made can seem unstable, most of all where that element is among its competing phases. In our tests, the formation energies of CoSb, Co₂P, Zr₂Co, HfCo₂, FeGe, FeSi and Cr₃Si lay about 0.1 to 0.2 eV per atom above measured ones, but those of Pt's alloys with Cr or Fe (CrPt₃, FePt, FePt₃ and Fe₃Pt) lay about as far below.", "r²SCAN can give a metal moments that are too large, or that the real one lacks, and can choose the wrong order."], "caution": "Some of these results are doubtful; see the notes after them.", "values": {"formation_energy_eV_per_atom": -0.433, "energy_above_hull_meV_per_atom": 21, "cohesive_energy_eV_per_atom": 5.15, "band_gap_eV": 0.0, "states_at_fermi_level_per_eV_per_atom": 0.28, "unenhanced_sommerfeld_coefficient_mJ_per_K2_per_mol_of_atoms": 0.66, "density_g_per_cm3": 9.95, "volume_Å3_per_atom": 14.52, "magnetic_order": "antiferromagnetic", "kind_of_order_is_decided_in_this_method": true, "net_moment_μB_per_formula_unit": 0.0, "dimensions_of_bonding": 3, "is_polar": false, "nearest_neighbours_Å": {"Rh–Ge": 2.48, "Cr–Rh": 2.54}, "neighbours": {"Cr": "8 Rh at 2.54 Å and 6 Ge at 2.99 Å", "Rh1": "4 Ge (1 at 2.48 and 3 at 2.51 Å), 1 Cr at 2.54 Å and 6 Rh at 2.95 Å", "Rh2": "3 Cr at 2.54 Å, 4 Ge (3 at 2.58 and 1 at 2.62 Å) and 6 Rh (3 at 2.92 and 3 at 2.95 Å)", "Ge": "8 Rh at 2.48 to 2.62 Å and 3 Cr at 2.99 Å"}, "lowest_mixture_of_other_formulas": [{"formula": "Rh2CrGe", "space_group": "I4/mmm", "share_of_atoms": 0.571, "formation_energy_eV_per_atom": -0.443, "structure_is_by_analogy": true}, {"formula": "Rh2Ge", "space_group": "Pnma", "share_of_atoms": 0.429, "formation_energy_eV_per_atom": -0.468, "structure_is_from": "the Materials Project"}], "energy_above_that_mixture_meV_per_atom": 21}, "structure": {"cell": {"a": 4.153, "c": 20.413}, "sites": [["Cr", "3a", 0, 0, 0], ["Rh", "6c", 0, 0, 0.1246], ["Rh", "6c", 0, 0, 0.3741], ["Ge", "6c", 0, 0, 0.2458]], "relaxed_in": "r²SCAN", "before_relaxation": {"source": "a calculated one from the Alexandria database", "space_group": "R-3m", "cell": {"a": 4.195, "c": 20.55}, "sites": [["Cr", "3a", 0, 0, 0], ["Rh", "6c", 0, 0, 0.1245], ["Rh", "6c", 0, 0, 0.3743], ["Ge", "6c", 0, 0, 0.2463]]}}, "notes_on_the_results": {"notes": ["The states at the Fermi level are averaged over about 0.1 eV. Its bands overlap so little that this average may be what gives it most of them, so they and the Sommerfeld coefficient are only rough.", "A non-collinear magnetic order, of which none was calculated, is likely to be lower.", "It has no gap, as the valence and conduction bands overlap, by at least 0.10 eV."]}, "run_times": {"relaxation_and_ground_state": ["The learned potential PET-OMat, first guess at the structure, which DFT may not use (7 atoms): 11 s on 4 vCPUs (AMD EPYC).", "r²SCAN single point, 5 runs (7 atoms): from 7 s (108 k-points, spin-polarised) to 26 s (864 k-points, spin-polarised) on 4 vCPUs (AMD EPYC), summing to 64 s.", "r²SCAN single point, 7 runs (spin-polarised): from 8 s (14 atoms, 256 k-points, light settings) to 59 s (28 atoms, 216 k-points) on 16 vCPUs (AMD EPYC), summing to 3.3 min.", "r²SCAN relaxation, 3 runs (spin-polarised): from 9 s (7 atoms, 392 k-points, 5 steps) to 88 s (28 atoms, 216 k-points, 4 steps) on 16 vCPUs (AMD EPYC), summing to 1.9 min.", "r²SCAN single point with band energies, 3 runs (28 atoms, 216 k-points, spin-polarised): from 70 s (bands at 50 k-points) to 2.6 min (bands at 150 k-points) on 16 vCPUs (AMD EPYC), summing to 5.0 min.", "Together these used 2.8 vCPU-hours."]}}